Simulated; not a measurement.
{"formula": "ScCrN2", "space_group": "R-3m", "property": "phonon spectrum", "method": {"name": "harmonic phonons by finite displacements in r²SCAN", "program": "The DFT code for the forces and phonopy 4.13 for the interpolation, with our own scripts for the force constants and sums", "known_error": "In our tests of r²SCAN on magnetic insulators, mostly with a U, the highest optical frequency at Γ, without any longitudinal shift, was typically 1% from the measured one and at worst 35% (17 crystals), and the entropy, which lacks the spins' part, up to 22% too low (4)."}, "notes": ["The force constants are from frozen waves at 10 distinct wavevectors, on a superlattice that is at least 10 Å across.", "In its magnetic state the force constants repeat in a cell 2 times the primitive one, in which modes are counted.", "The LO–TO splitting is from Born charges and ε∞ found by perturbation theory with PBEsol+U, on the crystal as relaxed in PBEsol+U, with a U of 2.8 eV on Cr, so the longitudinal modes and the highest frequency are less sure than the rest.", "The modes are counted in a larger cell than the crystal's primitive one, and each wave holds several of the crystal's own. So Γ, the zone's boundary and a wave that doubles the cell are here the larger cell's, and no frequency counts as the crystal's value at one of those.", "The sums over the modes are given whether or not the crystal survives to each temperature, and leave out anharmonicity, thermal expansion and the spins' part.", "An instability between the calculated wavevectors could be missed, as could a weak one to a uniform strain.", "The Debye temperature is that of a Debye spectrum with the same mean frequency, and can lie far from the usual one, which rests on the sound waves.", "The dispersion's lines are in the reciprocal axes of the conventional cell, and run from Γ up to the wave that doubles the cell in which modes are counted, so each point also has the modes that are folded onto it. A point with * is interpolated, which is least sure for the lowest branches, and can make a real mode imaginary. At ζ = 0 the longitudinal modes have their shift for that direction. The moments make some equivalent directions unlike. Each line is only one of those, and its indices don't say which.", "Wavevectors q are in the reciprocal axes of the conventional cell.", "The remaining notes are on the crystal's structure and ground state.", "r²SCAN can choose the wrong magnetic order, or give one to a crystal that really has none."], "caution": "The crystal's structure or ground state is in some doubt; see the notes after the results.", "structure": {"cell": {"a": 3.064, "c": 14.709}, "sites": [["Sc", "3a", 0, 0, 0], ["Cr", "3b", 0, 0, 0.5], ["N", "6c", 0, 0, 0.2449]], "relaxed_in": "r²SCAN", "starting_structure": "a calculated one from the Alexandria database"}, "values": {"has_imaginary_modes": false, "highest_frequency_cm-1": 698, "dispersion_in_the_larger_cell_cm-1": {"(ζ, 0, 0)": {"ζ = 0": [0, 0, 0, 203, 220, 232, 238, 267, 272, 330, 394, 444, 453, 485, 488, 509, 513, 532, 532, 538, 560, 662, 665, 678], "ζ = 3/8*": [207, 210, 223, 234, 256, 263, 282, 292, 313, 322, 394, 416, 479, 499, 502, 518, 522, 529, 538, 542, 587, 597, 639, 658], "ζ = 3/4*": [184, 193, 212, 220, 255, 268, 296, 300, 308, 320, 361, 397, 457, 488, 500, 510, 524, 533, 541, 547, 601, 642, 650, 652], "ζ = 9/8*": [142, 156, 211, 217, 224, 241, 255, 265, 284, 329, 346, 415, 471, 489, 494, 509, 520, 526, 539, 545, 597, 635, 641, 673], "ζ = 3/2": [191, 191, 223, 223, 260, 260, 272, 272, 318, 318, 444, 444, 475, 475, 505, 505, 522, 522, 527, 527, 559, 559, 672, 672]}, "(ζ, ζ, 0)": {"ζ = 0": [0, 0, 0, 203, 222, 229, 238, 267, 272, 330, 394, 444, 453, 482, 488, 509, 519, 531, 532, 538, 560, 664, 665, 675], "ζ = 1/6*": [171, 191, 203, 206, 240, 262, 270, 275, 322, 336, 343, 355, 463, 467, 498, 517, 524, 530, 545, 549, 614, 624, 653, 666], "ζ = 1/4*": [184, 193, 212, 220, 255, 268, 296, 300, 308, 320, 361, 397, 457, 488, 500, 510, 524, 533, 541, 547, 601, 642, 650, 652], "ζ = 1/3*": [186, 206, 219, 238, 263, 275, 282, 296, 316, 357, 374, 380, 460, 492, 510, 516, 519, 527, 544, 547, 614, 616, 628, 650], "ζ = 1/2": [191, 191, 223, 223, 260, 260, 272, 272, 318, 318, 444, 444, 475, 475, 505, 505, 522, 522, 528, 528, 559, 559, 672, 672]}, "(0, 0, ζ)": {"ζ = 0": [0, 0, 0, 203, 219, 225, 238, 267, 272, 330, 414, 444, 480, 486, 488, 509, 522, 523, 532, 538, 560, 652, 665, 672], "ζ = 3/8*": [50, 51, 81, 207, 216, 222, 239, 267, 274, 328, 405, 441, 482, 488, 495, 506, 524, 526, 531, 540, 562, 645, 669, 673], "ζ = 3/4*": [97, 98, 159, 207, 211, 220, 242, 265, 278, 326, 381, 434, 488, 493, 502, 507, 527, 529, 531, 544, 568, 638, 659, 685], "ζ = 9/8*": [137, 138, 192, 195, 229, 234, 246, 262, 279, 325, 344, 426, 496, 498, 500, 511, 527, 531, 535, 547, 588, 633, 641, 694], "ζ = 3/2": [169, 169, 170, 172, 242, 248, 260, 276, 279, 305, 326, 422, 499, 500, 502, 508, 526, 533, 536, 547, 610, 621, 631, 698]}}, "density_of_states": {"bin_width_cm-1": 40, "percent_of_modes": [0, 0, 1, 2, 5, 11, 12, 8, 5, 4, 3, 5, 14, 15, 3, 6, 7, 0]}, "mean_frequency_cm-1": 411, "mean_frequency_by_element_cm-1": {"Sc": 299, "Cr": 271, "N": 537}, "debye_temperature_of_the_mean_frequency_K": 788, "widest_gap_cm-1": 7, "branch_groups": [{"branches": 12, "range_cm-1": [0, 444], "kinetic_energy_percent": {"Cr": 48, "Sc": 47}}, {"branches": 12, "range_cm-1": [451, 698], "kinetic_energy_percent": {"N": 95}}], "zero_point_energy_meV_per_atom": 76.4, "vibrational_free_energy_meV_per_atom": {"50 K": 76, "100 K": 76, "200 K": 71, "298 K": 60, "600 K": -8, "1000 K": -154}, "vibrational_entropy_J_per_K_mol_atoms": {"50 K": 0.2, "100 K": 1.8, "200 K": 7.8, "298 K": 14.0, "600 K": 28.5, "1000 K": 40.6}, "isochoric_heat_capacity_J_per_K_mol_atoms": {"50 K": 0.7, "100 K": 4.7, "200 K": 13.1, "298 K": 17.9, "600 K": 22.8, "1000 K": 24.1}, "isochoric_specific_heat_at_298_K_J_per_g_K": 0.574, "mean_on_site_force_constant_N_per_m": {"Sc": 263, "Cr": 248, "N": 245}, "rms_displacement_along_one_axis_at_298_K_Å": {"Sc": 0.053, "Cr": 0.053, "N": 0.057}, "rms_displacement_along_one_axis_at_0_K_Å": {"Sc": 0.037, "Cr": 0.036, "N": 0.049}, "rms_displacement_by_axis_at_298_K_Å": {"Sc": {"c": 0.058, "perpendicular to c": 0.051}, "Cr": {"c": 0.05, "perpendicular to c": 0.054}, "N": {"c": 0.058, "perpendicular to c": 0.057}}}, "ground_state": {"method": "r²SCAN", "program": "dft", "energy_above_hull_meV_per_atom": 0, "magnetic_order": "antiferromagnetic"}, "notes_on_the_results": {"notes": ["At Γ the optical modes are at 203, 219, 225, 238, 267, 272, 330, 394, 444, 453, 480, 486, 488, 509, 522, 532, 533, 538, 560, 665 and 672 cm⁻¹. That is without the field of a longitudinal wave, with which the highest is 679 cm⁻¹.", "On the zone's boundary, where a wave doubles the cell, the lowest mode at each point is 161 cm⁻¹ at q = (0, 1/4, 1/2), 169 cm⁻¹ at q = (0, 0, 3/2), 177 cm⁻¹ at q = (1/4, 0, 1), 191 cm⁻¹ at q = (0, 1/2, 1), 195 cm⁻¹ at q = (1/4, 1/4, 3/2), 206 cm⁻¹ at q = (1/4, 1/4, 0) and 229 cm⁻¹ at q = (1/2, 0, 1/2). The softest has 50% of its kinetic energy on Cr and 40% on Sc.", "The forces are those of its calculated antiferromagnetic order at 0 K.", "The remaining notes are on the crystal's structure and ground state.", "A non-collinear magnetic order, of which none was calculated, is likely to be lower.", "In its magnetic order, a distortion shifts atoms by up to 0.04 Å, which is averaged out in the structure that is given.", "Without a U, the gap in r²SCAN of a compound with moments on an open d shell can be several times too narrow."]}, "run_times": {"this_property": ["r²SCAN single point, 83 runs (spin-polarised): from 15 s (16 atoms, 192 k-points) to 5.2 min (64 atoms, 48 k-points) on 16 vCPUs, summing to 2.8 h.", "PBEsol+U single point (16 atoms, 60 k-points, spin-polarised): 8 s on 4 vCPUs (AMD EPYC).", "PBEsol+U single point (16 atoms, 216 k-points, spin-polarised): 10 s on 16 vCPUs (AMD EPYC).", "PBEsol+U relaxation (16 atoms, 60 k-points, spin-polarised, 6 steps): 12 s on 16 vCPUs (AMD EPYC).", "PBEsol+U single point with band energies, 3 runs (16 atoms, 216 k-points, spin-polarised): from 9 s (bands at 45 k-points) to 18 s (bands at 146 k-points) on 16 vCPUs (AMD EPYC), summing to 36 s.", "PBEsol+U DFPT permittivity and Born charges with their ground state (16 atoms, 120 k-points, 448-point k-mesh for the density and further k-points of its own for the field's response, spin-polarised): 2.1 min on 16 vCPUs (AMD EPYC).", "phonopy, phonon spectrum and thermal properties from given force constants (8 atoms): 4 s on 4 vCPUs (Intel Xeon).", "phonopy, phonon density of states from given force constants (8 atoms): 2 s on 4 vCPUs (Intel Xeon).", "phonopy, phonon dispersion from given force constants (8 atoms): 2 s on 4 vCPUs (Intel Xeon).", "Together these used 46 vCPU-hours."]}}